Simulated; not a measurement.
{"material": "HfO2 with Si on 6.25% of the cation sites and Ti on 6.25% of the cation sites, stress-free", "wanted": "its permittivity, stiffness and piezoelectric constants", "series": ["Fluorite oxides with 2 Si on cation sites and 2 Ti on cation sites, in a cell of 32 formula units, stress-free: the host changes", "HfO2 with 2 Si on cation sites and 2 X on cation sites, in a cell of 32 formula units, stress-free: the element X changes", "HfO2 with n Si on cation sites and n Ti on cation sites, in a cell of 32 formula units, stress-free: the number n changes"], "method": "Plane-wave PAW DFT in our DFT code, at 0 K, in a neutral periodic cell of 32 formula units, Hf28Si2Ti2O64, with a smooth cutoff centred at 570 eV (510 in HSE06). Structures were searched with the learned potential PET-MAD, and relaxed on the forces of r²SCAN+rVV10. The cations are in one fixed quasi-random arrangement. The search for the tetragonal phase leans against forms in which Hf and Zr lose their eighth bond, so such a form can lie lower. The cell's edges are relaxed and its angles held, but for the monoclinic one. Values in r²SCAN, PBEsol, LDA and HSE06 are each relaxed again in that functional, on its own lattice. Gaps are between the last filled and the first empty level on four k-points that include Γ, after a search for lower electronic states. Optical permittivities and Born charges are by perturbation theory, on k-points that our DFT code refines. The ions' harmonic response, the stiffness and the Berry phases are by finite differences on the k-point (¼, ¼, ¼), and in HSE06 on those four points.", "definitions": "Permittivities are relative and at fixed strain, stiffnesses are at fixed field, and piezoelectric constants are the proper ones. All are those of one domain, with no part from moving walls, hopping defects or a change of phase. Axes 1, 2 and 3 are x, y and z, which lie along or near each cell's a, b and c. In the polar phase a is the long axis, and c points along the polarisation as counted from the fluorite structure. The tetragonal phase has a cell like the fluorite's, and its fourfold axis is that of its largest shift, which is usually a. d33f is along c, with the plane across it clamped. A mean is a third of the trace. The effective polar frequency is that at which one vibration with all the Born charges' strength would give the ions' part of the permittivity. The shifts are means along axis 3, for a field or a strain along it, and linearity is tested only there. Coordinations are Hoppe's effective ones.", "known_errors": ["Mean errors of r²SCAN+rVV10 against measurements at room temperature, with marks that were set beforehand: monoclinic and polar fluorites' static permittivity, 17% on 4 values (mark 25%); bulk yttria-stabilised zirconia's static permittivity, 21% on 4 values (mark 20%) and 44% on 1 change with doping, which misses; doped tetragonal and cubic films' static permittivity, 41% on 6 values (mark 25%), which misses; yttria-stabilised zirconia's optical permittivity, 9% on 1 value (mark 10%).", "For HfO2 and its alloys alone, the sizes were off by these amounts: static permittivity −31 to +145% (8 values).", "For ZrO2 and its alloys alone, the sizes were off by these amounts: static permittivity −11 to +27% (6 values); optical permittivity +9% (1 value).", "Laboratories differ by up to about half on these permittivities. Stiffnesses, piezoelectric constants, strained films and uncompensated vacancies weren't checked against measurements.", "Against denser k-meshes, in one or two doped cells, the semilocal permittivities, stiffnesses and e33 moved by 0.2% at most, and the shears' e by under 2%, but the one k-point splits tetragonal HfO2's two equal principal values by up to 6%.", "In 16 polar cells VASP, along our DFT code's patterns of shifts, differed on average by 2.9% in the ions' part of ε33, 3.7% in e33 and 0.6% in C33.", "In 3 doped hafnias, the standard deviation between two or three quasi-random arrangements was 0 to 2% in the monoclinic phase's mean static permittivity, 1 to 5% in the polar one's, 18 to 39% in the tetragonal one's and 7 to 43% in e33.", "In 5 doped zirconias, the standard deviation between two or three quasi-random arrangements was 0 to 1% in the monoclinic phase's mean static permittivity, 1 to 10% in the polar one's, 2 to 7% in the tetragonal one's and 3 to 32% in e33."], "doubts": ["Some of these results are doubtful; see the notes after them."], "phases": {"polar orthorhombic (Pca2₁)": {"mean_static_permittivity": {"r²SCAN+rVV10": 26.1, "r²SCAN": 28.3, "PBEsol": 27.1, "LDA": 27.4, "HSE06": 32.1}, "static_permittivity_11_22_33": {"r²SCAN+rVV10": [18.7, 27.8, 31.6], "r²SCAN": [19.0, 29.2, 36.6], "PBEsol": [20.3, 30.2, 30.8], "LDA": [19.8, 31.0, 31.3], "HSE06": [18.6, 30.1, 47.6]}, "mean_optical_permittivity": {"r²SCAN+rVV10": 4.71, "r²SCAN": 4.68, "PBEsol": 5.13, "LDA": 5.17, "HSE06": 4.36}, "e33_C_per_m2": {"r²SCAN+rVV10": -2.4, "r²SCAN": -2.97, "PBEsol": -2.13, "LDA": -2.26}, "e31_C_per_m2": {"r²SCAN+rVV10": -2.69, "r²SCAN": -3.56, "PBEsol": -2.44, "LDA": -1.99}, "e32_C_per_m2": {"r²SCAN+rVV10": -1.16, "r²SCAN": -1.24, "PBEsol": -1.03, "LDA": -1.07}, "e15_C_per_m2": {"r²SCAN+rVV10": -0.35, "r²SCAN": -0.45, "PBEsol": -0.39, "LDA": -0.31}, "e24_C_per_m2": {"r²SCAN+rVV10": 0.67, "r²SCAN": 0.56, "PBEsol": 0.81, "LDA": 1.09}, "d33_pm_per_V": {"r²SCAN+rVV10": -8.4, "r²SCAN": -10.7, "PBEsol": -8.2, "LDA": -7.5}, "d31_pm_per_V": {"r²SCAN+rVV10": -15.7, "r²SCAN": -22.3, "PBEsol": -16.2, "LDA": -12.4}, "d32_pm_per_V": {"r²SCAN+rVV10": 4.6, "r²SCAN": 7.3, "PBEsol": 4.3, "LDA": 2.7}, "d15_pm_per_V": {"r²SCAN+rVV10": -13.0, "r²SCAN": -18.0, "PBEsol": -18.4, "LDA": -16.6}, "d24_pm_per_V": {"r²SCAN+rVV10": 9.3, "r²SCAN": 7.6, "PBEsol": 14.5, "LDA": 23.4}, "d33f_pm_per_V": {"r²SCAN+rVV10": -7.4, "r²SCAN": -8.75, "PBEsol": -6.97, "LDA": -6.89}, "C11_C22_C33_GPa": {"r²SCAN+rVV10": [251, 401, 367], "r²SCAN": [200, 392, 343], "PBEsol": [241, 374, 348], "LDA": [269, 400, 374]}, "C23_C13_C12_GPa": {"r²SCAN+rVV10": [147, 59, 131], "r²SCAN": [145, 31, 120], "PBEsol": [136, 59, 122], "LDA": [144, 74, 129]}, "C44_C55_C66_GPa": {"r²SCAN+rVV10": [79, 32, 86], "r²SCAN": [79, 25, 77], "PBEsol": [72, 29, 81], "LDA": [74, 36, 93]}, "Hill_bulk_and_shear_moduli_GPa": {"r²SCAN+rVV10": [168, 72], "r²SCAN": [152, 67], "PBEsol": [152, 65], "LDA": [160, 71]}, "gap_eV": {"r²SCAN+rVV10": 3.43, "r²SCAN": 3.53, "PBEsol": 3.04, "LDA": 2.95, "HSE06": 5.01}, "lattice_constants_A": {"r²SCAN+rVV10": [5.3, 4.967, 5.022], "r²SCAN": [5.339, 4.97, 5.042], "PBEsol": [5.291, 4.968, 5.018], "LDA": [5.218, 4.934, 4.97], "HSE06": [5.366, 4.96, 5.055]}, "no_value": {"HSE06": "It's unstable against some strain, so nothing that rests on its stiffness is given."}, "what_explains_them_in_r²SCAN+rVV10": {"volume_per_cation_site_A3": 33.05, "density_g_per_cm3": 9.693, "by_element": {"Si": {"coordination": 4.9, "bond_A": 1.762, "bader_charge_e": 3.31, "mean_born_charge_e": 4.28, "shift_against_O_pm_per_MV_per_cm": 0.39, "shift_against_O_pm_per_percent_of_strain": 0.13}, "Hf": {"coordination": 6.3, "bond_A": 2.108, "bader_charge_e": 2.73, "mean_born_charge_e": 5.21, "shift_against_O_pm_per_MV_per_cm": 1.24, "shift_against_O_pm_per_percent_of_strain": -1.57}, "Ti": {"coordination": 5.4, "bond_A": 1.951, "bader_charge_e": 2.36, "mean_born_charge_e": 5.33, "shift_against_O_pm_per_MV_per_cm": 1.09, "shift_against_O_pm_per_percent_of_strain": -1.74}, "O": {"coordination": 2.9, "bond_A": 2.057, "bader_charge_e": -1.37, "mean_born_charge_e": -2.58}}, "largest_shear_stress_that_the_held_shape_leaves_GPa": 0.8, "anions'_mean_polar_shift_A": 0.156, "effective_polar_frequency_per_cm": 280, "ions'_part_of_the_permittivity_33": {"linear": 26.9, "between fields of ±1 MV/cm": 27.4}, "with_the_ions_clamped": {"e33_C_per_m2": 0.42, "C33_GPa": 470}, "ions'_part_of_e33_C_per_m2": {"linear": -2.82, "between strains of ±0.5%": -2.83}}}, "tetragonal (P4₂/nmc)": {"mean_static_permittivity": {"r²SCAN+rVV10": 43.6, "r²SCAN": 41.2, "PBEsol": 50.6, "LDA": 52.1, "HSE06": 38.5}, "static_permittivity's_principal_values": {"r²SCAN+rVV10": [18.6, 53.8, 58.3], "r²SCAN": [18.4, 50.8, 54.3], "PBEsol": [19.9, 63.3, 68.7], "LDA": [20.0, 56.8, 79.4], "HSE06": [18.3, 46.2, 50.8]}, "mean_optical_permittivity": {"r²SCAN+rVV10": 4.76, "r²SCAN": 4.72, "PBEsol": 5.18, "LDA": 5.21, "HSE06": 4.42}, "gap_eV": {"r²SCAN+rVV10": 3.35, "r²SCAN": 3.38, "PBEsol": 2.98, "LDA": 2.94, "HSE06": 4.75}, "lattice_constants_A": {"r²SCAN+rVV10": [5.226, 5.004, 5.016], "r²SCAN": [5.261, 5.013, 5.025], "PBEsol": [5.218, 5.004, 5.015], "LDA": [5.142, 4.965, 4.978], "HSE06": [5.258, 5.013, 5.026]}, "share_of_Hf_and_Zr_with_eight_bonds_of_those_that_vacancies_allow": {"r²SCAN+rVV10": 0.5, "r²SCAN": 0.46, "PBEsol": 0.5, "LDA": 0.57, "HSE06": 0.46}, "no_value": {"r²SCAN+rVV10": "It's unstable against some strain, so nothing that rests on its stiffness is given."}, "what_explains_them_in_r²SCAN+rVV10": {"volume_per_cation_site_A3": 32.79, "density_g_per_cm3": 9.769, "by_element": {"Si": {"coordination": 4.0, "bond_A": 1.659, "bader_charge_e": 3.32, "mean_born_charge_e": 3.9, "shift_against_O_pm_per_MV_per_cm": 1.15}, "Hf": {"coordination": 6.3, "bond_A": 2.115, "bader_charge_e": 2.74, "mean_born_charge_e": 5.26, "shift_against_O_pm_per_MV_per_cm": 2.21}, "Ti": {"coordination": 5.8, "bond_A": 1.991, "bader_charge_e": 2.37, "mean_born_charge_e": 5.27, "shift_against_O_pm_per_MV_per_cm": 3.16}, "O": {"coordination": 2.9, "bond_A": 2.052, "bader_charge_e": -1.38, "mean_born_charge_e": -2.59}}, "largest_shear_stress_that_the_held_shape_leaves_GPa": 0.7, "anions'_mean_tetragonal_shift_along_a_b_c_A": [0.36, 0.04, 0.06], "effective_polar_frequency_per_cm": 208, "ions'_part_of_the_permittivity_33": {"linear": 53.2, "between fields of ±1 MV/cm": 53.1}}}, "monoclinic (P2₁/c)": {"mean_static_permittivity": {"r²SCAN+rVV10": 19.2, "r²SCAN": 19.6, "PBEsol": 20.1, "LDA": 18.9, "HSE06": 18.6}, "static_permittivity's_principal_values": {"r²SCAN+rVV10": [15.5, 19.7, 22.5], "r²SCAN": [15.6, 20.5, 22.6], "PBEsol": [16.5, 20.2, 23.5], "LDA": [15.6, 19.2, 21.9], "HSE06": [15.6, 19.1, 21.1]}, "mean_optical_permittivity": {"r²SCAN+rVV10": 4.63, "r²SCAN": 4.6, "PBEsol": 5.03, "LDA": 5.06, "HSE06": 4.27}, "Hill_bulk_and_shear_moduli_GPa": {"r²SCAN+rVV10": [199, 87]}, "gap_eV": {"r²SCAN+rVV10": 3.38, "r²SCAN": 3.35, "PBEsol": 2.99, "LDA": 3.03, "HSE06": 4.71}, "lattice_constants_A": {"r²SCAN+rVV10": [5.304, 5.053, 5.088], "r²SCAN": [5.325, 5.069, 5.098], "PBEsol": [5.285, 5.051, 5.102], "LDA": [5.224, 5.004, 5.065], "HSE06": [5.32, 5.087, 5.093]}, "what_explains_them_in_r²SCAN+rVV10": {"angles_deg": [90.0, 90.0, 98.8], "volume_per_cation_site_A3": 33.69, "density_g_per_cm3": 9.51, "by_element": {"Si": {"coordination": 4.9, "bond_A": 1.783, "bader_charge_e": 3.29, "mean_born_charge_e": 4.29, "shift_against_O_pm_per_MV_per_cm": 0.61}, "Hf": {"coordination": 6.5, "bond_A": 2.11, "bader_charge_e": 2.72, "mean_born_charge_e": 5.13, "shift_against_O_pm_per_MV_per_cm": 0.55}, "Ti": {"coordination": 5.8, "bond_A": 1.993, "bader_charge_e": 2.36, "mean_born_charge_e": 5.22, "shift_against_O_pm_per_MV_per_cm": 1.13}, "O": {"coordination": 3.1, "bond_A": 2.068, "bader_charge_e": -1.37, "mean_born_charge_e": -2.54}}, "largest_shear_stress_that_the_held_shape_leaves_GPa": 1.2, "effective_polar_frequency_per_cm": 333, "ions'_part_of_the_permittivity_33": {"linear": 15.7, "between fields of ±1 MV/cm": 15.7}}}}, "changes": {"from": "HfO2, stress-free", "the polar phase's mean static permittivity": {"r²SCAN+rVV10": 5.2, "r²SCAN": 6.7, "PBEsol": 4.8, "LDA": 6.3, "HSE06": 11.3, "methods_agree_on_the_sign": "yes"}, "the polar phase's e33, in C/m²": {"r²SCAN+rVV10": -1.0, "r²SCAN": -1.7, "PBEsol": -0.79, "LDA": -0.79, "methods_agree_on_the_sign": "yes"}, "the polar phase's d33 with its plane clamped, in pm/V": {"r²SCAN+rVV10": -3.98, "r²SCAN": -5.65, "PBEsol": -3.55, "LDA": -3.25, "methods_agree_on_the_sign": "yes"}, "the tetragonal phase's mean static permittivity": {"r²SCAN+rVV10": -36.0, "r²SCAN": -80.9, "PBEsol": -34.8, "LDA": -4.1, "HSE06": -42.8, "methods_agree_on_the_sign": "yes"}, "the monoclinic phase's mean static permittivity": {"r²SCAN+rVV10": 1.9, "r²SCAN": 2.0, "PBEsol": 1.9, "LDA": 1.4, "HSE06": 1.6, "methods_agree_on_the_sign": "yes"}}, "r²SCAN+rVV10_structure_of_the_polar_phase": {"cell_A": [[10.6, 0.0, 0.0], [0.0, 9.934, 0.0], [0.0, 0.0, 10.044]], "fractional_positions": {"Si": "0.9709 0.0125 0.0004; 0.4780 0.4862 0.4794", "Hf": "0.9783 0.9914 0.5091; 0.0094 0.7729 0.7721; 0.0229 0.7692 0.2524; 0.9867 0.4977 0.9983; 0.9974 0.5051 0.4985; 0.0090 0.2522 0.7558; 0.0083 0.2517 0.2453; 0.7518 0.9832 0.7532; 0.7700 0.9925 0.2411; 0.7150 0.7360 0.9772; 0.7361 0.7507 0.4943; 0.7735 0.4995 0.2482; 0.7330 0.2632 0.0025; 0.7427 0.2624 0.5072; 0.4926 0.9921 0.9889; 0.4927 0.9968 0.5014; 0.4977 0.7217 0.7203; 0.5168 0.7530 0.2540; 0.4755 0.4802 0.0209; 0.5204 0.2693 0.7500; 0.2725 0.0065 0.7515; 0.2800 0.9965 0.2495; 0.2393 0.7552 0.0081; 0.2303 0.7696 0.5138; 0.2643 0.5005 0.7589; 0.2597 0.4889 0.2634; 0.2302 0.2492 0.0023; 0.2242 0.2525 0.4936", "Ti": "0.7859 0.4962 0.7370; 0.5346 0.2454 0.2528", "O": "0.8420 0.8523 0.8780; 0.8830 0.8542 0.6293; 0.8610 0.8575 0.3725; 0.9289 0.9002 0.1268; 0.9227 0.5984 0.8285; 0.8217 0.5889 0.5738; 0.9321 0.6019 0.3285; 0.8225 0.6014 0.0763; 0.8545 0.3590 0.8682; 0.9095 0.3663 0.6210; 0.8580 0.3620 0.3724; 0.8904 0.3618 0.1201; 0.9281 0.0860 0.8474; 0.8239 0.1009 0.5979; 0.9252 0.0991 0.3407; 0.8297 0.1008 0.0742; 0.5897 0.8650 0.8608; 0.6349 0.8749 0.6172; 0.6138 0.8973 0.3671; 0.6584 0.8822 0.1116; 0.6722 0.6275 0.8029; 0.5621 0.6216 0.5529; 0.6824 0.6573 0.3219; 0.5694 0.6429 0.0841; 0.5959 0.3766 0.9022; 0.6771 0.3700 0.6641; 0.5915 0.3876 0.4089; 0.6407 0.3858 0.1473; 0.6697 0.1357 0.8505; 0.5810 0.1515 0.5876; 0.6839 0.1602 0.3301; 0.5758 0.1478 0.0984; 0.3413 0.8748 0.8844; 0.3915 0.8757 0.6299; 0.3665 0.8611 0.3801; 0.4110 0.8646 0.1265; 0.4182 0.6043 0.8597; 0.3272 0.6358 0.6216; 0.4334 0.5898 0.3461; 0.3209 0.5961 0.1020; 0.3525 0.3601 0.8841; 0.4334 0.4110 0.6333; 0.3496 0.3865 0.4151; 0.3924 0.3485 0.1553; 0.4296 0.1061 0.8293; 0.3301 0.1111 0.5791; 0.4360 0.1141 0.3330; 0.3245 0.0919 0.0739; 0.0783 0.9017 0.9210; 0.1338 0.8994 0.6500; 0.1118 0.8987 0.3931; 0.1727 0.8644 0.1579; 0.1662 0.6580 0.8435; 0.0703 0.6638 0.5936; 0.1767 0.6477 0.3550; 0.0717 0.6500 0.0903; 0.1041 0.3918 0.8739; 0.1565 0.3963 0.6230; 0.1029 0.3848 0.3719; 0.1391 0.3828 0.1260; 0.1754 0.1599 0.8264; 0.0697 0.1542 0.5807; 0.1804 0.1575 0.3171; 0.0639 0.1335 0.0710"}}, "notes_on_the_results": {"doubts": ["In every method the polar cell lies 26 to 42% of the way from the pure phase to the tetragonal phase, so its piezoelectric constants can be far from an undistorted one's.", "In HSE06 the polar cell would deform if it were wholly free, so its permittivity is only that of a held cell.", "The polar phase's softest strain has a modulus of 24 GPa in r²SCAN+rVV10, 24 GPa in r²SCAN, 20 GPa in PBEsol and 21 GPa in LDA, so the constants d that involve it are uncertain.", "In every method the tetragonal cell has distorted with the cell's own period, and only 46 to 57% of the Hf and Zr that could have eight bonds keep them. That can halve its permittivity.", "In r²SCAN+rVV10 the tetragonal cell would deform if it were wholly free, so its permittivity is only that of a held cell. The other methods weren't tested for that.", "In HSE06 the monoclinic cell lies 30% of the way from the pure phase to the tetragonal phase, so its permittivity can be far from an undistorted one's.", "Of two searches for the stress-free monoclinic phase, before any neutral vacancy was added, the less distorted cell was kept, which lay 18% of the way to another phase or variant. The other, at 31%, was 5 meV per formula unit lower in r²SCAN+rVV10."]}, "run_times": ["one phase's search with PET-MAD, and its r²SCAN+rVV10 relaxations in our DFT code, 6 runs (96 atoms): 275 to 768 s each on 8 vCPUs (AMD EPYC, Intel Xeon).", "r²SCAN+rVV10 relaxations and responses to fields and strains, for 3 phases, in our DFT code (96 atoms): 3,922 s on 16 vCPUs (AMD EPYC).", "the phases relaxed again in r²SCAN, in our DFT code, with steps from PET-MAD (96 atoms): 381 s on 8 vCPUs (Intel Xeon).", "r²SCAN relaxations and responses to fields and strains, for 3 phases, in our DFT code (96 atoms): 3,438 s on 16 vCPUs (AMD EPYC 9755).", "the phases relaxed again in PBEsol, in our DFT code, with steps from PET-MAD (96 atoms): 137 s on 8 vCPUs (AMD EPYC).", "PBEsol relaxations and responses to fields and strains, for 3 phases, in our DFT code (96 atoms): 2,358 s on 16 vCPUs (AMD EPYC).", "the phases relaxed again in LDA, in our DFT code, with steps from PET-MAD (96 atoms): 274 s on 8 vCPUs (Intel Xeon).", "LDA relaxations and responses to fields and strains, for 3 phases, in our DFT code (96 atoms): 1,279 s on 16 vCPUs (AMD EPYC).", "HSE06 relaxations and responses to fields and strains, for 3 phases, in our DFT code (96 atoms): 532 s on one H100."]}